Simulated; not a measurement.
{"formula": "Hg2PCl", "space_group": "Pmma", "property": "Bader charges", "method": {"name": "r²SCAN+rVV10, with Bader's analysis of the density", "program": "our DFT code", "known_error": "In our tests on over 100 crystals, our DFT code's and VASP's mean charges of an element differed by 0.01 e in the median, and by about 0.3 e at most, in perchlorates, where our DFT code's match a calculation with all the electrons."}, "notes": ["A Bader charge is not an oxidation state: in a salt it's usually smaller, and in an alloy it also counts how the atoms share the space.", "Our own script averages the atoms' charges, and gives any maximum of the density on a bond between two like atoms of a non-metal or metalloid to those atoms.", "The values leave out spin–orbit coupling.", "The remaining notes are on the crystal's structure and ground state.", "The gap in r²SCAN+rVV10 is typically 20 to 30% too narrow, by our tests."], "structure": {"cell": {"a": 7.014, "b": 4.551, "c": 6.667}, "sites": [["Hg", "2a", 0, 0, 0], ["Hg", "2f", 0.25, 0.5, 0.3768], ["P", "2e", 0.25, 0, 0.2479], ["Cl", "2f", 0.25, 0.5, 0.7747]], "relaxed_in": "r²SCAN+rVV10", "starting_structure": "a calculated one from the Alexandria database"}, "values": {"mean_charges_e": {"Hg": 0.4, "P": -0.17, "Cl": -0.64}, "mean_basin_volumes_Å3": {"Hg": 26.4, "P": 23.7, "Cl": 29.9}}, "ground_state": {"method": "r²SCAN+rVV10", "program": "our DFT code", "energy_above_hull_meV_per_atom": 38, "magnetic_order": "none"}, "notes_on_the_results": {"notes": ["The remaining notes are on the crystal's structure and ground state.", "The crystal's relaxation began in space group P2_1/c with 16 atoms in the primitive cell, and ended within 0.03 Å of the higher symmetry of space group Pmma."]}, "run_times": {"this_property": ["Our DFT code, r²SCAN+rVV10 single point with Bader charges (8 atoms, 200 k-points): 26 s on 4 vCPUs (Intel Xeon)."]}}